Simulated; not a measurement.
{"formula": "CsYbGeS3", "space_group": "Cmcm", "property": "magnetic ground state among collinear orders", "method": {"name": "r²SCAN+rVV10", "program": "dft", "known_error": "On compounds of Ce, Yb and the actinides in our tests, it told rightly whether a magnet has a net moment or is an antiferromagnet in 29 of 41, and gave moments to 30 of 43 that have no magnetic order. Its competing phases and elements may have used any of our builds. Put on one zero, their energies agreed within 0.13 meV per atom in nine of ten, but about one magnetic run in fifty ended in another state."}, "notes": ["The moments are spins alone, and a site's is that within a sphere whose radius is about 0.4 of its atom's shortest bond.", "The values with spin–orbit coupling rest on a further run, with no atom moved and the spins started along c. All the others leave it out.", "r²SCAN binds trivalent Yb too weakly, by about 0.6 eV for each Yb atom beyond its usual error, and divalent YbCl₂ by 0.4, in our tests against measurement. It also puts Yb's filled 4f levels too high, which narrows the gap of a compound of divalent Yb or closes it."], "caution": "Some of these results are doubtful; see the notes after them.", "structure": {"cell": {"a": 4.468, "b": 14.524, "c": 10.522}, "sites": [["Cs", "4c", 0, 0.2578, 0.25], ["Yb", "4a", 0, 0, 0], ["Ge", "4c", 0, 0.5195, 0.25], ["S", "4c", 0, 0.9523, 0.25], ["S", "8f", 0, 0.3867, 0.5743]], "relaxed_in": "r²SCAN+rVV10", "starting_structure": "a calculated one from the Open Quantum Materials Database"}, "values": {"magnetic_order": "ferromagnetic", "kind_of_order_is_decided_in_this_method": false, "net_moment_μB_per_formula_unit": 0.17, "magnetisation_T": 0.011, "site_moments_μB": {"Yb": 0.18}, "spin_polarisation_at_fermi_level_percent": -89, "with_spin_orbit": {"net_spin_moment_μB_per_formula_unit": 0.11}, "without_it_on_the_same_k_points": {"net_spin_moment_μB_per_formula_unit": 0.12}, "list_of_orders": [{"order": "spins opposed in none of the Yb–Yb pairs at 4.51 Å, all at 5.24 Å and none at 7.58 Å", "energy_meV_per_magnetic_atom": -0.1}, {"order": "spins opposed in none of the Yb–Yb pairs at 4.51 Å, all at 5.24 Å and all at 7.58 Å", "energy_meV_per_magnetic_atom": -0.1}, {"order": "spins opposed in none of the Yb–Yb pairs at 4.51 Å, half at 5.24 Å and none at 7.58 Å", "energy_meV_per_magnetic_atom": 0.0}, {"order": "parallel spins (0.3 μB on Yb)", "energy_meV_per_magnetic_atom": 0}]}, "ground_state": {"method": "r²SCAN+rVV10", "program": "dft", "energy_above_hull_meV_per_atom": 99}, "notes_on_the_results": {"notes": ["By their coarse meshes of k-points, the list's energies can be several meV off.", "The polarisation is averaged over about 0.1 eV, and is negative since it favours the minority spin.", "The magnetic order is undecided, since the lowest states are too close to rank with confidence. The values are for one of them. The pairs that S bridges at over 140° are Yb–S–Yb at 5.26 Å (151°). DFT often gives a metal weak moments that the real one lacks, so this one's may not be real.", "This is the lowest state found from ten collinear starts. The list's distances and energies, per Yb, are from rougher runs with fewer k-points, on the structure relaxed from parallel spins. With the two compared states relaxed and with the full k-points, the best other state lies 0.1 meV per Yb higher. The list leaves out further states, from 0.0 up.", "Spin–orbit coupling takes the ground state's density of states at the Fermi level from 0.81 to 1.41 per eV per atom. So large a change may come from a sharp peak, and is then unreliable."]}}